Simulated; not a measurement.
{"formula": "Fe4Ni3", "space_group": "P-1", "property": "electric field gradients and quadrupole couplings", "method": {"name": "r²SCAN", "program": "our DFT code", "known_error": "In our tests on 74 crystals, none a known magnet or with a U, 83 quadrupole couplings lay typically 10% from the measured ones, but small ones can be far off, and in four salts with nearly degenerate d orbitals Fe's Mössbauer splittings were mostly 1.6 to 3 times too large."}, "notes": ["The gradients are for atoms at rest. Vzz is the tensor's principal value of largest size. A coupling is the size of eQVzz/h, for the isotope's tabulated quadrupole moment Q (Stone, IAEA, INDC(NDS)-0833, 2021). A site's number counts its element's sites in the structure's order.", "The gradients are those of the magnetic state, whose order, uneven filling of the orbitals or slight distortion can give a site a gradient or an asymmetry that the structure's symmetry forbids. Where it makes a site's atoms differ, the largest is given. An NQR line leaves out the hyperfine field of that order, which would split it.", "The remaining notes are on the crystal's structure and ground state.", "r²SCAN puts the magnetic metals Cr, Fe and Co too low in energy beside many of their compounds, so one that has been made can seem unstable, most of all where that element is among its competing phases.", "r²SCAN can give a metal moments that are too large, or that the real one lacks, and can choose the wrong order."], "caution": "Some of these results are doubtful; see the notes after them.", "values": {"sites": {"Fe1": {"Vzz_1e21_V_per_m2": -2.88, "asymmetry": 0.57}, "Fe2": {"Vzz_1e21_V_per_m2": -2.61, "asymmetry": 0.81}, "Fe3": {"Vzz_1e21_V_per_m2": 2.83, "asymmetry": 0.41}, "Fe4": {"Vzz_1e21_V_per_m2": 3.09, "asymmetry": 0.22}, "Fe5": {"Vzz_1e21_V_per_m2": 3.02, "asymmetry": 0.3}, "Ni1": {"Vzz_1e21_V_per_m2": -0.76, "asymmetry": 0.87, "Vzz_axis": "along its bonds to Fe and Ni", "isotope": "61Ni", "quadrupole_coupling_size_MHz": 2.99, "highest_NQR_line_MHz": 1.67}, "Ni2": {"Vzz_1e21_V_per_m2": 1.11, "asymmetry": 0.24, "Vzz_axis": "towards a neighbouring Ni", "isotope": "61Ni", "quadrupole_coupling_size_MHz": 4.33, "highest_NQR_line_MHz": 2.19}, "Ni3": {"Vzz_1e21_V_per_m2": 0.45, "asymmetry": 0.56, "Vzz_axis": "at 89° to its shortest bond (to Fe)", "isotope": "61Ni", "quadrupole_coupling_size_MHz": 1.75, "highest_NQR_line_MHz": 0.922}}}, "structure": {"cell": {"a": 5.012, "b": 5.665, "c": 6.175, "alpha": 67.91, "beta": 89.08, "gamma": 77.45}, "sites": [["Fe", "1a", 0, 0, 0], ["Fe", "1d", 0.5, 0, 0], ["Fe", "2i", 0.0785, 0.7103, 0.4334], ["Fe", "2i", 0.2192, 0.142, 0.2932], ["Fe", "2i", 0.3646, 0.5638, 0.148], ["Ni", "2i", 0.1402, 0.4305, 0.859], ["Ni", "2i", 0.2841, 0.8572, 0.7154], ["Ni", "2i", 0.4254, 0.2839, 0.5756]], "relaxed_in": "r²SCAN", "starting_structure": "a calculated one from the Alexandria database"}, "ground_state": {"method": "r²SCAN", "program": "our DFT code", "energy_above_hull_meV_per_atom": 29, "magnetic_order": "ferromagnetic"}, "notes_on_the_results": {"notes": ["By Löwdin's projections, Ni1's d orbitals hold 8.81 electrons, and dxy + dx²−y² − (dxz + dyz)/2 − dz² is −0.02, with z along the axis of Vzz; Ni2's d orbitals hold 8.82 electrons, and dxy + dx²−y² − (dxz + dyz)/2 − dz² is +0.02, with z along the axis of Vzz; Ni3's d orbitals hold 8.81 electrons, and dxy + dx²−y² − (dxz + dyz)/2 − dz² is +0.02, with z along the axis of Vzz. These counts move charge from anions to cations, so they compare only between sites with like neighbours, and to about 0.03 electron. A positive imbalance makes Vzz more positive, but uneven p orbitals, which aren't counted, often outweigh it.", "The gradient at Ni1, Ni2 and Ni3 is less sure than the known error says. In our repeats of gradients over 0.3 × 10²¹ V/m² that passed our other checks, our DFT code's and VASP's sizes differed by over a quarter at 17 of 48 sites of Ni and 12 of 44 of Ir, against 4% of all others.", "At Fe1, Fe2, Fe3, Fe4 and Fe5, a coarser mesh of k-points may change the gradient by up to a quarter, or by 0.04 × 10²¹ V/m² where it is small.", "Where the asymmetry is near 1, Vzz's sign and axis say little."]}, "run_times": {"this_property": ["Our DFT code, r²SCAN single point with electric field gradients, 2 runs (14 atoms, spin-polarised): 2.5 min (560 k-points) and 6.8 min (1,287 k-points) on 16 vCPUs (AMD EPYC).", "Our DFT code, r²SCAN single point (14 atoms, 560 k-points, spin-polarised): 2.9 min on 16 vCPUs (AMD EPYC).", "Together these used 3.2 vCPU-hours."]}}